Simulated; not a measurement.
{"formula": "Ca6MgPd2", "space_group": "Immm", "property": "electric field gradients and quadrupole couplings", "method": {"name": "r²SCAN", "program": "our DFT code", "known_error": "In our tests on 74 crystals, 83 quadrupole couplings of various elements lay typically 10% from the measured ones, and within 25% four times in five, though small ones can be far off."}, "notes": ["The gradients are for atoms at rest. Vzz is the tensor's principal value of largest size. A coupling is the size of eQVzz/h, for the isotope's tabulated quadrupole moment Q (Stone, IAEA, INDC(NDS)-0833, 2021). A site's number counts its element's sites in the structure's order."], "caution": "Some of these results are doubtful; see the notes after them.", "structure": {"cell": {"a": 9.868, "b": 9.989, "c": 11.186}, "sites": [["Ca", "8l", 0, 0.1997, 0.2436], ["Ca", "8m", 0.3216, 0, 0.3396], ["Ca", "8n", 0.2954, 0.1789, 0], ["Mg", "2a", 0, 0, 0], ["Mg", "2c", 0.5, 0.5, 0], ["Pd", "4g", 0, 0.2898, 0], ["Pd", "4j", 0.5, 0, 0.1294]], "relaxed_in": "r²SCAN", "starting_structure": "a calculated one from the Alexandria database"}, "values": {"sites": {"Ca1": {"Vzz_1e21_V_per_m2": 1.38, "asymmetry": 0.99, "isotope": "43Ca", "quadrupole_coupling_size_MHz": 1.36, "highest_NQR_line_MHz": 0.261}, "Ca2": {"Vzz_1e21_V_per_m2": -0.95, "asymmetry": 0.5, "isotope": "43Ca", "quadrupole_coupling_size_MHz": 0.937, "highest_NQR_line_MHz": 0.196}, "Ca3": {"Vzz_1e21_V_per_m2": -2.75, "asymmetry": 0.22, "isotope": "43Ca", "quadrupole_coupling_size_MHz": 2.72, "highest_NQR_line_MHz": 0.579}, "Mg1": {"Vzz_1e21_V_per_m2": -1.66, "asymmetry": 0.14, "Vzz_axis": "along b (towards a neighbouring Pd)", "isotope": "25Mg", "quadrupole_coupling_size_MHz": 7.99, "highest_NQR_line_MHz": 2.39}, "Mg2": {"Vzz_1e21_V_per_m2": -0.21, "asymmetry": 0.51, "Vzz_axis": "along a", "isotope": "25Mg", "quadrupole_coupling_size_MHz": 1.0, "highest_NQR_line_MHz": 0.287}, "Pd1": {"Vzz_1e21_V_per_m2": 6.96, "asymmetry": 0.46, "isotope": "105Pd", "quadrupole_coupling_size_MHz": 111, "highest_NQR_line_MHz": 32.1}, "Pd2": {"Vzz_1e21_V_per_m2": 3.0, "asymmetry": 0.96, "isotope": "105Pd", "quadrupole_coupling_size_MHz": 47.8, "highest_NQR_line_MHz": 12.7}}}, "ground_state": {"method": "r²SCAN", "program": "our DFT code", "energy_above_hull_meV_per_atom": 19, "magnetic_order": "none"}, "notes_on_the_results": {"notes": ["At Mg2, a coarser mesh of k-points changes the gradient by 7%.", "The gradient at Pd1 and Pd2 is what is left of large parts that cancel. In our repeats of gradients over 0.3 × 10²¹ V/m² that passed our other checks, our DFT code's and VASP's sizes differed by over a quarter at 3 of 36 sites of Pd and 12 of 55 of Pt.", "At Ca1, Ca2, Ca3, Pd1 and Pd2, a coarser mesh of k-points may change the gradient by up to a quarter, or by 0.04 × 10²¹ V/m² where it is small.", "Where the asymmetry is near 1, Vzz's sign and axis say little."]}, "run_times": {"this_property": ["Our DFT code, r²SCAN single point with electric field gradients, 2 runs (18 atoms): 18 s (192 k-points) and 23 s (7×7×7 k-mesh) on 16 vCPUs (AMD EPYC)."]}}